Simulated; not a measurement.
{"material": "amorphous SiO₂/largely crystalline HfO₂ with an oxide layer of 50% Nb and 50% Sc", "family": "dipole layers between amorphous silica and largely crystalline hafnia", "design": {"dopant": "Sc", "codopant": "Nb", "share": 50}, "added_cations_1e14_per_cm2": {"Nb": 3.63, "Sc": 3.63}, "method": "Learned potentials made this structure. NEP89 quenched the two films, and PET-MAD relaxed them, and then, with every mass set to 25 u, melted the middle of the stack at 5000 K, held it at 3200 K for 4.5 ps, cooled it to 1400 K in 9 ps and then to 100 K, and relaxed it. r²SCAN at 500 eV (PAW, Γ point, dipole correction) then relaxed it for up to 12 steps, towards 0.12 eV/Å. Atoms tagged 0 stayed where the potentials put them, and those tagged 2 moved as one body. The undoped stacks' and crystalline oxides' values were calculated beforehand in the DFT code, with the same PAW files. A threshold shift is the vacuum step of a blank, which is the same stack with a layer of HfO₂, less this stack's.", "check_against_measurements": "This method missed its check: for six elements, differences between mean shifts were 0.32 V off, where 0.25 was allowed and predicting no change gives 0.44. That supports a large change's direction, and not its size. The other quantities are unchecked. No measured shift was compared for Nb. Measured with Sc alone, in other stacks: −0.05 V for a whole film of its oxide, with fixed charge taken out (Adachi et al., ECS Transactions 11(4), 157, 2007).", "limits": "There is no silicon channel, gate metal or fixed charge, and the layer was put at the interface by hand. The potentials have no explicit long-range electrostatics. PET-MAD's energies favour large dipoles more than r²SCAN's do, so it probably exaggerates differences between layers. The slab's free faces can set its gap. The melt's height is fixed by an assumed volume for each oxide, which the added thickness mostly repeats.", "note": "This is one small glass. Its step scatters from glass to glass by 0.6 to 1.2 V, depending on the layer, so only the mean of many is a prediction. A state's shares are as the DFT code divides it among the atoms, and another division would give other shares.", "zero_of_the_shifts": "The blank only adds HfO₂ to HfO₂, which should shift nothing, yet its vacuum step lies 0.26 ± 0.05 V from that of the stack with no layer, for an unknown cause. So the zero of these shifts is unsure by about that much, and those from the blank were mostly more negative than the measured ones. This layer's mean shift is negative from the blank and positive from the stack with no layer, so the calculation doesn't show which way it moves a threshold.", "threshold_shift_of_all_cells_V": {"mean": -0.1, "standard_error": 0.065, "cells": 128, "mean_from_the_stack_with_no_layer": 0.164}, "r2SCAN": {"vacuum_step_hafnia_less_silica_eV": -1.498, "slab_gap_eV": 3.307, "highest_filled_state_shares": {"Si": 0.03, "O": 0.95, "Hf": 0.0, "Nb": 0.0, "Sc": 0.02}, "lowest_empty_state_shares": {"Si": 0.01, "O": 0.3, "Hf": 0.02, "Nb": 0.58, "Sc": 0.09}, "threshold_shift_V": -0.281, "largest_force_left_eV_per_angstrom": 0.064, "dopants": {"Nb": {"effective_coordination_number": 4.6, "oxygen_bond_angstrom": 1.931, "share_of_its_oxygens_on_Si": 0.16, "share_of_its_oxygens_on_Hf": 0.74}, "Sc": {"effective_coordination_number": 4.22, "oxygen_bond_angstrom": 2.063, "share_of_its_oxygens_on_Si": 0.47, "share_of_its_oxygens_on_Hf": 0.47}}, "Si_O_Si_bridges": 42, "oxygens_on_one_Si": 12, "O_O_bonds": 0}, "structure_from_the_learned_potentials": {"cell_angstrom": [10.5, 10.5, 29.0], "elements": "Si O O Si O O O O O O O O O O Si O O O O Si O Si O Si O O O Si O O Si O Si Si O O O O O Si O O Si Si Si Si Si O O O O O O Si Si O O O Si Si Si Si O O O O O O Si Si O O O O O Hf O O Hf Hf O O O Hf Hf O Hf O Hf O O Hf O O O O O O O O O O Hf Hf O Hf O Hf Hf Hf O O Hf O O O O O O O O Hf O O O O O O Hf O O Hf O Hf Hf O Hf O Hf Hf Hf O O O O Nb O Nb O O O O O Sc Nb O Nb Sc O Sc O O O O O O O Sc", "tags": "011000001100101101111111010100100110011011101011111001101100001100000110122221121212221222111222221221211121111121112211121121211222111122212122111111111111111111111111", "positions_angstrom": [[5.218, 5.362, 7.851], [3.404, 6.247, 11.177], [8.866, 3.572, 9.258], [4.324, 3.213, 5.962], [1.137, 1.319, 5.778], [6.629, 0.207, 5.98], [0.399, 10.289, 7.932], [4.559, 6.758, 7.292], [3.129, 3.998, 9.782], [9.293, 0.294, 12.945], [2.836, 3.386, 5.32], [2.194, 7.564, 6.508], [0.881, 8.159, 9.795], [7.838, 1.337, 8.097], [1.698, 3.56, 9.153], [8.986, 6.163, 9.807], [4.456, 1.588, 6.091], [8.968, 8.898, 9.61], [7.111, 7.636, 10.932], [1.119, 3.1, 11.817], [5.287, 5.424, 9.448], [4.203, 10.014, 9.243], [3.309, 0.7, 9.9], [10.162, 1.288, 13.96], [0.028, 6.51, 5.359], [2.528, 2.311, 12.096], [10.154, 7.907, 7.513], [8.68, 7.576, 10.541], [5.563, 3.87, 5.086], [4.366, 4.037, 7.384], [10.19, 4.796, 15.74], [4.326, 9.26, 6.139], [7.028, 4.199, 5.788], [9.623, 4.968, 8.953], [8.143, 7.132, 14.41], [3.38, 8.829, 8.504], [7.637, 2.713, 5.996], [5.067, 9.258, 10.383], [6.111, 3.89, 15.303], [1.472, 2.885, 6.056], [5.106, 4.046, 11.647], [7.124, 10.07, 11.84], [6.167, 8.836, 11.46], [0.607, 7.782, 6.189], [4.198, 4.961, 10.587], [0.201, 0.11, 6.31], [8.118, 0.816, 11.983], [4.872, 1.407, 11.847], [0.109, 2.496, 12.942], [7.168, 2.13, 12.574], [5.418, 8.385, 12.843], [1.792, 2.91, 7.648], [9.182, 0.542, 5.999], [5.885, 2.614, 11.541], [8.007, 2.213, 9.439], [9.522, 5.233, 7.409], [6.538, 2.57, 10.052], [0.908, 2.619, 10.223], [10.381, 8.952, 8.745], [7.81, 1.194, 6.496], [5.103, 0.162, 6.532], [3.623, 8.076, 7.078], [0.764, 4.949, 9.174], [8.72, 1.301, 10.572], [5.194, 0.178, 8.14], [0.514, 9.245, 5.475], [6.644, 5.122, 7.083], [0.252, 3.848, 5.583], [9.777, 5.136, 5.822], [3.317, 1.033, 11.519], [9.558, 7.424, 11.924], [8.309, 4.967, 5.1], [0.1, 9.944, 20.193], [5.354, 8.531, 22.09], [5.356, 5.812, 21.905], [1.858, 7.067, 23.487], [1.857, 5.813, 21.905], [0.857, 0.496, 14.7], [1.768, 5.985, 19.797], [5.352, 1.811, 23.478], [6.951, 9.744, 20.213], [3.602, 0.518, 23.843], [3.654, 10.19, 20.157], [7.103, 9.649, 22.375], [0.105, 4.404, 22.393], [1.852, 3.286, 22.096], [4.706, 10.452, 16.21], [7.101, 2.958, 23.913], [8.851, 1.811, 23.481], [8.854, 3.29, 22.1], [8.481, 9.389, 18.181], [6.637, 8.503, 18.395], [2.936, 10.163, 17.282], [7.103, 8.213, 23.909], [1.848, 0.563, 21.892], [8.858, 5.817, 21.911], [8.851, 0.564, 21.892], [1.856, 8.533, 22.089], [1.418, 1.721, 18.613], [0.102, 2.958, 23.914], [5.352, 0.56, 21.891], [8.649, 4.415, 15.472], [3.604, 4.401, 22.385], [1.914, 9.803, 19.119], [0.092, 4.667, 20.319], [5.495, 5.633, 19.683], [3.606, 8.215, 23.908], [7.154, 5.577, 15.868], [8.837, 5.77, 19.83], [1.663, 9.535, 15.776], [2.213, 7.841, 19.293], [7.24, 1.708, 20.006], [5.355, 7.065, 23.488], [0.415, 3.469, 16.356], [3.829, 5.067, 16.798], [10.139, 7.077, 19.172], [7.101, 0.517, 23.848], [3.608, 5.77, 23.86], [5.122, 2.661, 18.874], [9.278, 1.944, 18.704], [6.994, 2.262, 17.081], [3.605, 9.65, 22.371], [7.114, 4.421, 20.249], [10.341, 6.067, 16.707], [7.105, 5.77, 23.865], [3.617, 5.118, 20.203], [8.855, 8.536, 22.097], [1.426, 7.586, 12.995], [8.807, 0.23, 19.707], [5.355, 3.285, 22.094], [0.112, 5.77, 23.868], [1.851, 1.811, 23.48], [7.761, 7.17, 17.141], [5.327, 0.834, 19.795], [9.749, 7.859, 17.342], [4.88, 7.124, 18.427], [0.106, 9.651, 22.373], [0.1, 0.516, 23.849], [8.857, 7.068, 23.494], [4.954, 3.4, 16.92], [7.104, 4.404, 22.39], [2.597, 7.549, 16.057], [3.602, 2.959, 23.909], [0.109, 8.214, 23.907], [5.551, 8.514, 16.474], [7.521, 3.041, 18.667], [6.429, 10.499, 14.989], [10.128, 7.193, 13.773], [8.962, 4.337, 18.378], [5.636, 10.356, 18.098], [9.017, 1.772, 14.975], [3.501, 9.552, 14.763], [1.712, 4.579, 18.398], [3.308, 8.549, 13.023], [0.478, 3.196, 18.264], [2.867, 10.144, 12.172], [4.19, 6.874, 16.565], [7.136, 2.002, 15.007], [6.371, 4.813, 17.814], [1.389, 6.567, 11.045], [1.102, 4.704, 11.815], [0.608, 9.347, 17.51], [7.09, 6.984, 19.783], [0.102, 5.465, 14.271], [4.384, 1.855, 15.91], [5.456, 6.554, 15.102], [10.419, 8.369, 15.231], [6.515, 8.437, 14.606]]}, "structure_after_r2SCAN": {"cell_angstrom": [10.5, 10.5, 29.0], "elements": "Si O O Si O O O O O O O O O O Si O O O O Si O Si O Si O O O Si O O Si O Si Si O O O O O Si O O Si Si Si Si Si O O O O O O Si Si O O O Si Si Si Si O O O O O O Si Si O O O O O Hf O O Hf Hf O O O Hf Hf O Hf O Hf O O Hf O O O O O O O O O O Hf Hf O Hf O Hf Hf Hf O O Hf O O O O O O O O Hf O O O O O O Hf O O Hf O Hf Hf O Hf O Hf Hf Hf O O O O Nb O Nb O O O O O Sc Nb O Nb Sc O Sc O O O O O O O Sc", "tags": "011000001100101101111111010100100110011011101011111001101100001100000110122221121212221222111222221221211121111121112211121121211222111122212122111111111111111111111111", "positions_angstrom": [[5.218, 5.362, 7.851], [3.419, 6.293, 11.139], [8.844, 3.593, 9.26], [4.324, 3.213, 5.962], [1.137, 1.319, 5.778], [6.629, 0.207, 5.98], [0.399, 10.289, 7.932], [4.559, 6.758, 7.292], [3.122, 4.029, 9.758], [9.256, 0.411, 12.969], [2.836, 3.386, 5.32], [2.194, 7.564, 6.508], [0.877, 8.178, 9.79], [7.838, 1.337, 8.097], [1.689, 3.591, 9.134], [8.968, 6.178, 9.816], [4.456, 1.588, 6.091], [8.955, 8.913, 9.584], [7.083, 7.678, 10.918], [1.109, 3.16, 11.782], [5.299, 5.431, 9.445], [4.18, 10.038, 9.224], [3.269, 0.733, 9.844], [10.096, 1.478, 13.923], [0.028, 6.51, 5.359], [2.479, 2.314, 12.084], [10.154, 7.907, 7.513], [8.654, 7.605, 10.523], [5.563, 3.87, 5.086], [4.366, 4.037, 7.384], [10.096, 5.013, 15.626], [4.326, 9.26, 6.139], [7.028, 4.199, 5.788], [9.609, 4.984, 8.955], [8.137, 7.356, 14.36], [3.38, 8.829, 8.504], [7.637, 2.713, 5.996], [5.064, 9.323, 10.373], [6.06, 4.196, 15.17], [1.472, 2.885, 6.056], [5.06, 4.062, 11.632], [7.131, 10.088, 11.882], [6.148, 8.886, 11.448], [0.607, 7.782, 6.189], [4.187, 4.991, 10.565], [0.201, 0.11, 6.31], [8.078, 0.876, 11.987], [4.826, 1.419, 11.786], [0.021, 2.643, 12.866], [7.11, 2.192, 12.53], [5.382, 8.493, 12.833], [1.792, 2.91, 7.648], [9.182, 0.542, 5.999], [5.828, 2.636, 11.486], [7.982, 2.235, 9.425], [9.522, 5.233, 7.409], [6.498, 2.594, 10.007], [0.893, 2.661, 10.202], [10.381, 8.952, 8.745], [7.81, 1.194, 6.496], [5.103, 0.162, 6.532], [3.623, 8.076, 7.078], [0.752, 4.976, 9.16], [8.678, 1.326, 10.569], [5.194, 0.178, 8.14], [0.514, 9.245, 5.475], [6.644, 5.122, 7.083], [0.252, 3.848, 5.583], [9.777, 5.136, 5.822], [3.265, 1.051, 11.464], [9.53, 7.505, 11.907], [8.309, 4.967, 5.1], [0.004, 10.282, 20.068], [5.266, 8.887, 21.952], [5.267, 6.168, 21.768], [1.769, 7.422, 23.349], [1.768, 6.169, 21.768], [0.841, 0.769, 14.645], [1.684, 6.361, 19.664], [5.264, 2.167, 23.341], [6.869, 10.083, 20.08], [3.514, 0.874, 23.706], [3.578, 10.539, 20.035], [7.015, 10.004, 22.238], [0.016, 4.76, 22.255], [1.763, 3.642, 21.959], [4.642, 10.766, 16.086], [7.013, 3.314, 23.775], [8.763, 2.167, 23.343], [8.766, 3.645, 21.962], [8.409, 9.718, 18.048], [6.559, 8.838, 18.272], [2.864, 10.524, 17.189], [7.015, 8.568, 23.771], [1.759, 0.918, 21.754], [8.77, 6.173, 21.774], [8.763, 0.92, 21.754], [1.768, 8.889, 21.951], [1.352, 2.136, 18.637], [0.014, 3.313, 23.777], [5.264, 0.916, 21.753], [8.574, 4.6, 15.307], [3.516, 4.757, 22.248], [1.832, 10.167, 19.014], [0.015, 4.951, 20.155], [5.4, 5.944, 19.546], [3.518, 8.57, 23.77], [7.148, 5.849, 15.754], [8.736, 6.118, 19.689], [1.628, 9.816, 15.702], [2.159, 8.207, 19.189], [7.154, 2.042, 19.89], [5.267, 7.42, 23.35], [0.326, 3.754, 16.343], [3.78, 5.365, 16.663], [10.086, 7.366, 18.998], [7.013, 0.872, 23.71], [3.519, 6.125, 23.722], [5.064, 3.009, 18.74], [9.197, 2.296, 18.608], [6.915, 2.577, 16.962], [3.517, 10.005, 22.234], [7.034, 4.754, 20.12], [10.134, 6.364, 16.503], [7.017, 6.126, 23.728], [3.527, 5.449, 20.079], [8.767, 8.891, 21.96], [1.424, 7.682, 12.944], [8.723, 0.574, 19.569], [5.266, 3.641, 21.956], [0.024, 6.126, 23.731], [1.763, 2.167, 23.342], [7.661, 7.518, 17.013], [5.247, 1.179, 19.659], [9.657, 8.187, 17.185], [4.796, 7.438, 18.319], [0.018, 10.007, 22.236], [0.011, 0.872, 23.711], [8.769, 7.424, 23.356], [4.902, 3.7, 16.755], [7.016, 4.759, 22.253], [2.547, 7.814, 15.916], [3.514, 3.314, 23.771], [0.021, 8.57, 23.77], [5.463, 8.825, 16.379], [7.439, 3.37, 18.542], [6.39, 10.778, 14.911], [10.132, 7.371, 13.734], [8.865, 4.692, 18.242], [5.565, 10.695, 17.973], [8.965, 1.973, 14.936], [3.458, 9.831, 14.673], [1.638, 5.018, 18.23], [3.288, 8.638, 13.044], [0.409, 3.603, 18.272], [2.798, 10.152, 12.078], [4.149, 7.167, 16.456], [7.089, 2.286, 14.901], [6.313, 5.121, 17.682], [1.417, 6.606, 11.024], [1.152, 4.759, 11.786], [0.546, 9.639, 17.419], [7.014, 7.305, 19.647], [0.09, 5.615, 14.16], [4.341, 2.16, 15.736], [5.451, 6.846, 15.032], [10.404, 8.654, 15.126], [6.518, 8.71, 14.562]]}, "run_times": ["melt and quench of 2 cells with the learned potential PET-MAD, 64 runs (168 atoms): 2,104 to 5,550 s each on 4 vCPUs (AMD EPYC, Intel Xeon).", "r²SCAN relaxation, 128 runs (168 atoms): 101 to 1,248 s each on 16 vCPUs (AMD EPYC, Intel Xeon).", "HSE06 single point, 4 runs (168 atoms): 422 to 907 s each on 16 vCPUs (AMD EPYC, Intel Xeon)."]}